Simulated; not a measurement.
{"formula": "CsMnP", "space_group": "P4/nmm", "property": "magnetic ground state among collinear orders", "method": {"name": "r²SCAN+rVV10", "program": "our DFT code", "known_error": "On insulators without a U in our tests, it told rightly whether a magnet has a net moment or is an antiferromagnet in 124 of 135, missed measured ordered moments by 0.4 μB on average, and gave an order to 9 of 22 that really have none. Its competing phases and elements may have used any of our builds. Put on one zero, their energies agreed within 0.13 meV per atom in nine of ten, but about one magnetic run in fifty ended in another state."}, "notes": ["The moments are spins alone, and a site's is that within a sphere whose radius is about 0.4 of its atom's shortest bond.", "Without a U, the gap in r²SCAN+rVV10 of a compound with moments on an open d shell can be several times too narrow."], "caution": "Some of these results are doubtful; see the notes after them.", "values": {"magnetic_order": "antiferromagnetic", "kind_of_order_is_decided_in_this_method": true, "net_moment_μB_per_formula_unit": 0.0, "site_moments_μB": {"Mn": [3.88, -3.88]}, "list_of_orders": [{"order": "the ground state's order (spins opposed in all of the Mn–Mn pairs at 2.99 Å and half at 8.85 Å)", "energy_meV_per_magnetic_atom": -482}, {"order": "spins opposed in all of the Mn–Mn pairs at 2.99 Å and none at 8.85 Å", "energy_meV_per_magnetic_atom": -482}, {"order": "spins opposed in half of the Mn–Mn pairs at 2.99 Å and all at 8.85 Å", "energy_meV_per_magnetic_atom": -374}, {"order": "spins opposed in half of the Mn–Mn pairs at 2.99 Å and none at 8.85 Å", "energy_meV_per_magnetic_atom": -308}, {"order": "parallel spins", "energy_meV_per_magnetic_atom": 0}]}, "structure": {"origin_choice": 2, "cell": {"a": 4.223, "c": 8.854}, "sites": [["Cs", "2c", 0.25, 0.25, 0.3483], ["Mn", "2a", 0.75, 0.25, 0], ["P", "2c", 0.25, 0.25, 0.8519]], "relaxed_in": "r²SCAN+rVV10", "starting_structure": "a calculated one from the Materials Project"}, "measured": ["The measured magnetic order is antiferromagnetic, in a pattern that doubles the cell along c, by neutron diffraction (Schucht et al., Zeitschrift für anorganische und allgemeine Chemie, 1999).", "The measured ordered moment of its Mn atoms is 3.55 μB, at 5 K, by neutron diffraction, on a powder (Schucht et al., Zeitschrift für anorganische und allgemeine Chemie, 1999).", "A real order can be non-collinear, or repeat over a longer distance than any of the few arrangements that are calculated.", "An ordered moment that is measured by neutrons includes the orbital part, and in an antiferromagnet is lowered by zero-point fluctuations of the spins, while a calculated one is the spin within a sphere."], "ground_state": {"method": "r²SCAN+rVV10", "program": "our DFT code", "energy_above_hull_meV_per_atom": 0}, "repeats": [{"of": "relaxation and ground state", "report": ["VASP relaxed CsMnP again in r²SCAN+rVV10, from our DFT code's structure but with its own starting spins, with VASP's own PAW files and energies of the elements. Our DFT code's values are in brackets.", "It has space group P4/nmm, with a = 4.226 Å (4.223 Å), c = 8.862 Å (8.854 Å), and no atom shifted by more than 0.002 Å within the cell.", "Formation energy: −0.681 eV per atom (−0.685).", "Volume: 26.37 Å³ per atom (26.31).", "Gap: 0.91 eV (0.89).", "Net moment: 0.00 μB per formula unit (0.00).", "Largest site moment: 3.89 μB (3.88).", "Magnetism: antiferromagnetic, with no net moment. Spins are opposed in all of the Mn–Mn pairs at 2.99 Å and in none at 4.23 Å. The moments within atomic spheres, whose radii are about 0.4 of each atom's shortest bond and so grow with it, are Mn ±3.89 μB.", "This is the lowest state found from 14 collinear starts. On one structure close to the final one, rougher runs with fewer k-points give the states these energies in meV per Mn, by the share of Mn–Mn pairs that are opposed: this order (all at 2.99 Å and all at 8.86 Å), −478; all at 2.99 Å and none at 8.86 Å, −476; half at 2.99 Å and all at 8.86 Å, −370; half at 2.99 Å and none at 8.86 Å, −304; parallel, 0. With each relaxed and with the full k-points, this state lies 429 meV per Mn below parallel spins. The list leaves out further states, from −3.6 up. In the list, the state at 0 is a metal."], "run_times": {"this_calculation": ["VASP, r²SCAN+rVV10 single point, 12 runs (spin-polarised, light settings): from 87 s (6 atoms, 32 k-points) to 12 min (12 atoms, 72 k-points) on 4 vCPUs, summing to 79 min.", "VASP, r²SCAN+rVV10 single point, 6 runs (spin-polarised): from 4.7 min (12 atoms, 75 k-points, light settings) to 9.0 min (12 atoms, 64 k-points) on 16 vCPUs, summing to 41 min.", "The learned potential PET-OMat, finite-difference Hessian to precondition DFT's relaxation, 3 runs: from 11 s (12 atoms) to 14 s (6 atoms) on 4 vCPUs, summing to 36 s.", "VASP, r²SCAN+rVV10 relaxation, 3 runs (spin-polarised): from 12 min (6 atoms, 128 k-points, 5 steps) to 21 min (12 atoms, 32 k-points, 3 steps) on 16 vCPUs, summing to 50 min.", "VASP, r²SCAN+rVV10 single point with band energies (12 atoms, 64 k-points, bands at 125 k-points, spin-polarised): 30 min on 16 vCPUs (AMD EPYC).", "Together these used 38 vCPU-hours."]}}], "notes_on_the_results": {"notes": ["By their coarse meshes of k-points, the list's energies can be several meV off.", "The crystal's relaxation moved far from the starting structure.", "Spins are opposed in all of the Mn–Mn pairs at 2.99 Å and in none at 4.22 Å.", "This is the lowest state found from 21 collinear starts. The list's distances and energies, per Mn, are from rougher runs with fewer k-points, on one structure close to the final one. With the two compared states relaxed and with the full k-points, this state lies 465 meV per Mn below parallel spins. The list leaves out further states, from −2.8 up. In the list, the state at 0 is a metal."]}}